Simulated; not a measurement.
{"material": "amorphous Si₆₁K₃₀Na₉ oxide", "nominal_atomic_percent": {"K": 12.42, "Na": 3.73, "O": 58.59, "Si": 25.26}, "how_its_cells_were_made": "The learned potential PET-MAD-S 1.6 cooled 6 melts of about 99 atoms (starting temperature 3700 to 4200 K) at 80 to 93 K/ps, with its pressure corrected to DFT's, to 45% of their starting temperature, and then to 300 K in a few ps. VASP, in r²SCAN+rVV10 without spin, then relaxed each glass's atoms and volume at 0 K. Springs kept the hot anions from pairing. So fast a quench leaves more disorder than a real glass has, and the composition may really crystallise or unmix.", "cell": "Number 3 of 6. One cell's values scatter about the glass's.", "atoms_in_the_cell": {"K": 12, "Na": 4, "O": 58, "Si": 25}, "structure": {"method": "A learned potential's quench, last relaxed in r²SCAN+rVV10 by our DFT code.", "cubic_cell_side_angstrom": 11.798, "positions_angstrom": {"K": [[9.57, 7.54, 10.16], [11.3, 5.53, 2.34], [2.78, 4.36, 9.7], [9.49, 4.23, 5.04], [9.18, 0.7, 4.32], [4.71, 7.65, 11.21], [1.52, 1.44, 3.54], [9.87, 0.66, 9.4], [4.01, 10.6, 1.84], [2.21, 5.85, 5.4], [11.41, 9.04, 3.65], [7.34, 10.65, 8.14]], "Na": [[1.7, 8.66, 11.52], [2.53, 9.67, 5.36], [5.08, 10.86, 5.67], [4.13, 11.2, 9.19]], "O": [[0.92, 5.8, 8.31], [7.24, 5.61, 5.98], [5.07, 7.35, 8.47], [0.75, 10.48, 7.4], [0.41, 3.4, 10.94], [4.39, 6.98, 3.35], [0.05, 1.86, 1.37], [11.3, 2.2, 5.0], [2.34, 7.01, 10.18], [3.11, 8.25, 1.34], [10.3, 6.13, 7.31], [7.09, 8.53, 9.79], [10.78, 5.62, 11.62], [2.55, 0.6, 7.87], [8.13, 2.57, 1.66], [8.82, 4.94, 2.65], [9.09, 7.4, 5.37], [7.26, 7.98, 7.16], [11.22, 8.49, 6.44], [0.32, 11.27, 0.32], [2.03, 1.4, 11.52], [9.72, 0.66, 0.61], [5.32, 5.05, 10.34], [11.06, 11.49, 2.77], [2.57, 7.68, 7.59], [7.0, 3.3, 9.4], [0.02, 1.26, 7.46], [6.86, 3.06, 6.18], [7.32, 6.0, 8.94], [4.68, 9.51, 4.07], [1.97, 2.46, 6.14], [11.42, 6.3, 4.89], [5.44, 2.67, 11.4], [0.34, 8.33, 8.91], [2.96, 0.12, 5.26], [6.96, 4.68, 0.59], [9.7, 3.12, 11.35], [1.96, 8.07, 3.79], [6.32, 4.01, 2.93], [4.94, 4.49, 5.15], [0.69, 0.09, 9.66], [7.76, 1.43, 11.05], [10.55, 4.42, 9.25], [6.86, 0.4, 5.91], [5.43, 4.64, 7.73], [6.66, 7.76, 4.54], [4.34, 9.72, 7.46], [3.66, 3.62, 3.08], [10.09, 10.0, 8.44], [1.94, 3.58, 1.23], [4.57, 1.74, 6.69], [2.34, 5.86, 2.35], [4.46, 7.53, 5.9], [5.4, 2.0, 4.29], [2.7, 10.66, 10.99], [11.7, 3.86, 6.97], [5.82, 0.81, 9.4], [4.25, 4.77, 0.79]], "Si": [[5.53, 4.25, 11.76], [7.66, 4.14, 2.0], [6.33, 4.74, 9.09], [7.54, 7.21, 5.76], [2.91, 7.45, 2.69], [6.43, 1.96, 10.24], [3.07, 4.53, 1.87], [11.39, 9.36, 7.84], [1.02, 0.12, 8.08], [10.77, 4.26, 10.87], [5.1, 3.52, 3.83], [11.16, 0.34, 1.35], [10.58, 7.06, 5.97], [6.11, 4.5, 6.27], [6.7, 7.54, 8.65], [1.52, 11.68, 11.06], [5.03, 8.02, 4.42], [11.32, 5.05, 7.99], [1.08, 2.56, 0.34], [1.58, 7.25, 8.83], [4.14, 8.16, 7.39], [8.83, 1.99, 0.32], [5.98, 1.7, 5.82], [0.31, 2.43, 6.32], [3.05, 1.2, 6.4]]}}, "density": {"method": "The volume that VASP's r²SCAN+rVV10 gave after the learned potential's quench.", "known_error": "It was 4% from the measured density (root mean square) in 45 oxide glasses and dense films.", "g_per_cm3": 2.22}, "thermal_conductivity": {"method": "Calculated by the harmonic theory of Allen and Feldman, in r²SCAN+rVV10 without spin, by our plane-wave PAW DFT code. That relaxed the cell's atoms again at its volume, to 0.003 eV/Å, and found its force constants by perturbation theory, at 500 eV and Γ. They were interpolated to 4×4×4 wavevectors, with the long-ranged forces of the Born charges. A mode's diffusivity sums its couplings to the others by the heat flux, and we gave that sum's delta function a Gaussian's standard deviation of 1.3 meV, which is four spacings of the lower half of the modes. The modes have Bose–Einstein statistics, and the structure is frozen at every temperature. Anharmonicity, the long free paths of sound waves, any electrons' heat and a film's interfaces are left out.", "known_error": "It usually reads low, and it failed its check on films. For about 55 bulk oxide glasses at room temperature, it gave a median 0.8 of the measured value, and 0.65 to 1.1 for eight in ten. About a quarter of those were measured as diffusivities, which we multiplied by our own heat capacities. For 19 oxide and nitride films the median was 0.8 too, but that range was 0.5 to 1.6, and it predicted the changes between one laboratory's films no better than assuming none. In–Zn and In–Ga–Zn oxides read 0.45 to 0.75, and no oxide of Hf or Zr could be checked. Other temperatures are nearly unchecked, and the cold values can be much lower still, as Si₃N₄'s was at 100 K.", "at_300_k_w_per_m_k": 0.603, "along_x_y_and_z_at_300_k_w_per_m_k": [0.598, 0.588, 0.624], "by_temperature_w_per_m_k": {"100 K": 0.345, "150 K": 0.447, "200 K": 0.516, "250 K": 0.565, "300 K": 0.603, "400 K": 0.656, "500 K": 0.69, "600 K": 0.713}}, "dielectric_response": {"method": "Perturbation theory in r²SCAN+rVV10 by our DFT code, on a shifted 2×2×2 mesh, with the ions' part from the harmonic modes at Γ. One soft mode can dominate that part in a cell.", "known_error": "These weren't themselves checked against measurements. In 356 oxide cells both constants were a median 2% above those of a method in VASP, whose static constant erred by about 25% against measured oxides. That one was 1.6 to 1.8 times too high for five of nine films with much La or Zr, and only 0.4 to 0.6 of the four highest measured constants, those of Nb₂O₅, SrTa₂O₆, LaLuO₃ and a bismuth borate.", "electronic_dielectric_constant": 2.13, "static_dielectric_constant": 5.8, "mean_born_charges_e": {"K": 1.16, "Na": 1.02, "O": -1.58, "Si": 2.96}}, "run_times": ["r²SCAN+rVV10 relaxation, perturbation theory with a field and Allen–Feldman sums in our DFT code (99 atoms): 524 s on 16 vCPUs (AMD EPYC)."]}